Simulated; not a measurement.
{"formula": "Na2VSiO4(CO3)", "space_group": "P2_1/m", "property": "electric field gradients and quadrupole couplings", "method": {"name": "r²SCAN+U (U = 1 eV on V)", "program": "dft", "known_error": "In our tests on 74 crystals, none a known magnet or with a U, 83 quadrupole couplings lay typically 10% from the measured ones, but small ones can be far off, and in four salts with nearly degenerate d orbitals Fe's Mössbauer splittings were mostly 1.6 to 3 times too large."}, "notes": ["The gradients are for atoms at rest. Vzz is the tensor's principal value of largest size. A coupling is the size of eQVzz/h, for the isotope's tabulated quadrupole moment Q (Stone, IAEA, INDC(NDS)-0833, 2021). A site's number counts its element's sites in the structure's order.", "The gradients are those of the magnetic state, whose order, uneven filling of the orbitals or slight distortion can give a site a gradient or an asymmetry that the structure's symmetry forbids. Where it makes a site's atoms differ, the largest is given. An NQR line leaves out the hyperfine field of that order, which would split it.", "The remaining notes are on the crystal's structure and ground state.", "r²SCAN+U can choose the wrong magnetic order, or give one to a crystal that really has none.", "A U can give moments to a compound with one d electron that really has none, as it does the metal SrVO₃, and VO₂, whose ions really pair."], "caution": "Some of these results are doubtful; see the notes after them.", "values": {"sites": {"Na": {"Vzz_1e21_V_per_m2": 1.42, "asymmetry": 0.74, "Vzz_axis": "at 88° to its shortest bond (to O)", "isotope": "23Na", "quadrupole_coupling_size_MHz": 3.56, "highest_NQR_line_MHz": 1.94}, "V": {"Vzz_1e21_V_per_m2": 7.47, "asymmetry": 0.59, "isotope": "51V", "quadrupole_coupling_size_MHz": 9.39, "highest_NQR_line_MHz": 1.94}, "Si": {"Vzz_1e21_V_per_m2": -2.89, "asymmetry": 0.53}, "C": {"Vzz_1e21_V_per_m2": 2.88, "asymmetry": 0.37}, "O1": {"Vzz_1e21_V_per_m2": 10.6, "asymmetry": 0.21, "isotope": "17O", "quadrupole_coupling_size_MHz": 6.57, "highest_NQR_line_MHz": 1.95}, "O2": {"Vzz_1e21_V_per_m2": -12.3, "asymmetry": 0.81, "isotope": "17O", "quadrupole_coupling_size_MHz": 7.63, "highest_NQR_line_MHz": 2.08}, "O3": {"Vzz_1e21_V_per_m2": -5.76, "asymmetry": 0.76, "isotope": "17O", "quadrupole_coupling_size_MHz": 3.57, "highest_NQR_line_MHz": 0.982}, "O4": {"Vzz_1e21_V_per_m2": 10.7, "asymmetry": 0.03, "isotope": "17O", "quadrupole_coupling_size_MHz": 6.6, "highest_NQR_line_MHz": 1.98}, "O5": {"Vzz_1e21_V_per_m2": 6.59, "asymmetry": 0.49, "isotope": "17O", "quadrupole_coupling_size_MHz": 4.08, "highest_NQR_line_MHz": 1.17}, "O6": {"Vzz_1e21_V_per_m2": 6.19, "asymmetry": 0.42, "isotope": "17O", "quadrupole_coupling_size_MHz": 3.83, "highest_NQR_line_MHz": 1.11}}}, "structure": {"cell": {"a": 5.296, "b": 6.536, "c": 8.883, "beta": 92.44}, "sites": [["Na", "4f", 0.2319, 0.001, 0.2797], ["V", "2e", 0.2029, 0.25, 0.8581], ["Si", "2e", 0.7289, 0.25, 0.0683], ["C", "2e", 0.2782, 0.25, 0.5831], ["O", "2e", 0.0541, 0.25, 0.6367], ["O", "2e", 0.3227, 0.25, 0.4469], ["O", "2e", 0.4241, 0.25, 0.0201], ["O", "2e", 0.456, 0.25, 0.6904], ["O", "2e", 0.8724, 0.25, 0.9072], ["O", "4f", 0.1984, 0.5468, 0.838]], "relaxed_in": "r²SCAN+U (U = 1 eV on V)", "starting_structure": "a calculated one from the Materials Project"}, "ground_state": {"method": "r²SCAN+U", "program": "dft", "energy_above_hull_meV_per_atom": 46, "magnetic_order": "ferromagnetic", "kind_of_order_is_decided_in_this_method": false}, "notes_on_the_results": {"notes": ["Where the asymmetry is near 1, Vzz's sign and axis say little.", "The remaining notes are on the crystal's structure and ground state.", "The magnetic order is undecided, since the lowest states are too close to rank with confidence.", "The electrons with a U may settle in several states, and this is the lowest that a search found in this cell."]}, "run_times": {"this_property": ["r²SCAN+U single point with electric field gradients (24 atoms, 140 k-points, spin-polarised): 17 s on 16 vCPUs (AMD EPYC)."]}}